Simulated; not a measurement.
{"series": "Knocking Al, kicked with any ligands of its own, off bare Al(110), along the normal, after a modification (added Cl)", "what_changes": "the coverage, and with it the site", "about": "These values are gathered from the members' own records, and the series may have further members that aren't given here. A pair of members is compared in the methods that have both. The methods disagree on it if two put it in opposite orders, each by more than any stated margin, and it's otherwise too close to tell if one is within that margin. Signs are counted likewise. A percentage is null where the mean size is within the margin. Agreement between methods doesn't show that they're right.", "quantities": [{"quantity": "the least kick that takes it off, in eV", "methods_and_checks": ["Molecular dynamics in r²SCAN in VASP, on few k-points, with each threshold found to within 3%. Where surfaces are compared, each has one site, chosen for its few bonds to the host, and beside a foreign atom if any is. It needn't be the easiest site. A group's atoms all get the same velocity, and the threshold for a recoil of just one of them could be quite different. A sample was searched again in other functionals. Three thresholds in r²SCAN were checked against electron-beam damage. A threshold's largest part is the energy to free an atom, which was checked by 24 elements' cohesive energies, without zero-point or spin–orbit terms. In r²SCAN those are a mean of 0.36 eV (6%) off, and the differences between elements 0.51 eV (25%), of which 94% have the right sign. The three thresholds meet the marks that were set beforehand, but those differences miss theirs, of 20%, so a comparison between elemental solids is rough."], "members": [{"member": "none: Al from atom 56, with 7 bonds to Al", "r²SCAN": 3.97}, {"member": "1 in the cell, or 1.1 per nm²: AlCl from atom 60, with 7 bonds to Al", "r²SCAN": 2.65}, {"member": "2 in the cell, or 2.2 per nm²: AlCl from atom 59, with 7 bonds to Al", "r²SCAN": 2.65}, {"member": "4 in the cell, or 4.4 per nm²: Al from atom 57, with 9 bonds to Al and Cl", "note": "It probably has to squeeze past another atom.", "r²SCAN": 9.89, "PBEsol": 10.8, "RPBE": 7.31}, {"member": "6 in the cell, or 6.7 per nm²: Al from atom 59, with 9 bonds to Al and Cl", "note": "AlCl₂ leaves.", "r²SCAN": 8.01}, {"member": "8 in the cell, or 8.9 per nm²: AlCl₂ from atom 57, with 2 bonds to Cl", "note": "AlCl₃ leaves. Its own record lists doubts.", "r²SCAN": 3.06}, {"member": "12 in the cell, or 13.3 per nm²: AlCl₂ from atom 37, with 2 bonds to Cl", "note": "AlCl₃ leaves. Its own record lists doubts.", "r²SCAN": 2.71}]}, {"quantity": "the frozen removal energy, in eV", "methods_and_checks": ["In VASP, on few k-points. The energy to take the kicked atoms far away with every atom frozen, theirs and the slab's, as single points on the r²SCAN structure. The slab and the free atoms are each neutral, and each the lowest that a few starting spins led to. The other methods start from r²SCAN's electronic states, and only rVV10 has long-range dispersion. Nothing relaxes, so it's more than a desorption energy. It can't be measured."], "members": [{"member": "none: Al from atom 56, with 7 bonds to Al", "r²SCAN": 3.84, "r²SCAN+rVV10": 4.0, "PBEsol": 4.06, "RPBE": 3.32}, {"member": "1 in the cell, or 1.1 per nm²: AlCl from atom 60, with 7 bonds to Al", "r²SCAN": 2.42, "r²SCAN+rVV10": 2.64, "PBEsol": 2.49, "RPBE": 1.8}, {"member": "2 in the cell, or 2.2 per nm²: AlCl from atom 59, with 7 bonds to Al", "r²SCAN": 2.39, "r²SCAN+rVV10": 2.63, "PBEsol": 2.47, "RPBE": 1.78}, {"member": "4 in the cell, or 4.4 per nm²: Al from atom 57, with 9 bonds to Al and Cl", "r²SCAN": 4.14, "r²SCAN+rVV10": 4.32, "PBEsol": 4.46, "RPBE": 3.5}, {"member": "6 in the cell, or 6.7 per nm²: Al from atom 59, with 9 bonds to Al and Cl", "r²SCAN": 4.22, "r²SCAN+rVV10": 4.41, "PBEsol": 4.56, "RPBE": 3.59}, {"member": "8 in the cell, or 8.9 per nm²: AlCl₂ from atom 57, with 2 bonds to Cl", "note": "Its own record lists doubts.", "r²SCAN": 3.8, "r²SCAN+rVV10": 4.17, "PBEsol": 3.79, "RPBE": 2.75}, {"member": "12 in the cell, or 13.3 per nm²: AlCl₂ from atom 37, with 2 bonds to Cl", "note": "Its own record lists doubts.", "r²SCAN": 3.47, "r²SCAN+rVV10": 3.77, "PBEsol": 3.42, "RPBE": 2.67}], "agreement": {"margin": 0.1, "all methods": {"on_each_member's_sign": {"agree": 7, "disagree": 0}, "on_each_pair's_order": {"agree": 17, "disagree": 1, "too_close_to_tell": 3}}, "r²SCAN+rVV10 against r²SCAN": {"on_each_member's_sign": {"agree": 7, "disagree": 0}, "on_each_pair's_order": {"agree": 18, "disagree": 0, "too_close_to_tell": 3}, "mean_difference": 0.237, "mean_absolute_difference_as_percent_of_the_mean_size": 6.8, "mean_absolute_difference_in_changes_between_members_as_percent_of_their_mean_size": 9.9}, "PBEsol against r²SCAN": {"on_each_member's_sign": {"agree": 7, "disagree": 0}, "on_each_pair's_order": {"agree": 18, "disagree": 0, "too_close_to_tell": 3}, "mean_difference": 0.139, "mean_absolute_difference_as_percent_of_the_mean_size": 4.5, "mean_absolute_difference_in_changes_between_members_as_percent_of_their_mean_size": 21.3}, "RPBE against r²SCAN": {"on_each_member's_sign": {"agree": 7, "disagree": 0}, "on_each_pair's_order": {"agree": 17, "disagree": 0, "too_close_to_tell": 4}, "mean_difference": -0.696, "mean_absolute_difference_as_percent_of_the_mean_size": 20.1, "mean_absolute_difference_in_changes_between_members_as_percent_of_their_mean_size": 21.4}}}]}